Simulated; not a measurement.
{"material": "amorphous SiO₂/largely crystalline HfO₂ with an oxide layer of 50% Gd and 50% Ho", "family": "dipole layers between amorphous silica and largely crystalline hafnia", "design": {"dopant": "Ho", "codopant": "Gd", "share": 50}, "added_cations_1e14_per_cm2": {"Gd": 3.63, "Ho": 3.63}, "method": "Learned potentials made this structure. NEP89 quenched the two films, and PET-MAD relaxed them, and then, with every mass set to 25 u, melted the middle of the stack at 5000 K, held it at 3200 K for 4.5 ps, cooled it to 1400 K in 9 ps and then to 100 K, and relaxed it. r²SCAN in VASP at 420 eV (PAW, Γ point, dipole correction) then relaxed it for up to 12 steps, towards 0.12 eV/Å. Atoms tagged 0 stayed where the potentials put them, and those tagged 2 moved as one body. A threshold shift is the vacuum step of a blank, which is the same stack with a layer of HfO₂, less this stack's. The learned potential is poor for open 4f shells, so it melted Y in place of Gd, and only the DFT relaxation tells the two apart. There Gd is trivalent, with its 4f electrons held in the core, so their levels are left out of the gap. The learned potential is poor for open 4f shells, so it melted Y in place of Ho, and only the DFT relaxation tells the two apart. There Ho is trivalent, with its 4f electrons held in the core, so their levels are left out of the gap. Our DFT code has no PAW file of Eu, Gd or Yb with 4f in the core, so VASP calculated these cells. The undoped ones are our DFT code's.", "check_against_measurements": "This method missed its check: for six elements, differences between mean shifts were 0.32 V off, where 0.25 was allowed and predicting no change gives 0.44. That supports a large change's direction, and not its size. The other quantities are unchecked. Measured with Gd alone, in other stacks: about −0.35 V from a cap of unknown dose, though +0.11 V without the gate's silicon overlayer (Caraveo-Frescas et al., Applied Physics Letters, 2012). No measured shift was compared for Ho.", "limits": "There is no silicon channel, gate metal or fixed charge, and the layer was put at the interface by hand. The potentials have no explicit long-range electrostatics. PET-MAD's energies favour large dipoles more than r²SCAN's do, so it probably exaggerates differences between layers. The slab's free faces can set its gap. The melt's height is fixed by an assumed volume for each oxide, which the added thickness mostly repeats.", "note": "This is one small glass. Its step scatters from glass to glass by 0.6 to 1.2 V, depending on the layer, so only the mean of many is a prediction. A state's shares are of its weight inside VASP's PAW spheres, and another division would give other shares.", "caution": "Some of these results are doubtful; see the notes after them.", "zero_of_the_shifts": "The blank only adds HfO₂ to HfO₂, which should shift nothing, yet its vacuum step lies 0.26 ± 0.05 V from that of the stack with no layer, for an unknown cause. So the zero of these shifts is unsure by about that much, and those from the blank were mostly more negative than the measured ones.", "threshold_shift_of_all_cells_V": {"mean": -0.358, "standard_error": 0.07, "cells": 127, "mean_from_the_stack_with_no_layer": -0.099}, "r2SCAN": {"vacuum_step_hafnia_less_silica_eV": -0.674, "slab_gap_eV": 3.664, "highest_filled_state_shares": {"O": 0.92, "Si": 0.0, "Hf": 0.02, "Ho": 0.0, "Gd": 0.06}, "lowest_empty_state_shares": {"O": 0.18, "Si": 0.01, "Hf": 0.77, "Ho": 0.02, "Gd": 0.02}, "threshold_shift_V": -0.971, "largest_force_left_eV_per_angstrom": 0.126, "dopants": {"Gd": {"effective_coordination_number": 5.12, "oxygen_bond_angstrom": 2.278, "share_of_its_oxygens_on_Si": 0.17, "share_of_its_oxygens_on_Hf": 0.83}, "Ho": {"effective_coordination_number": 5.29, "oxygen_bond_angstrom": 2.235, "share_of_its_oxygens_on_Si": 0.42, "share_of_its_oxygens_on_Hf": 0.58}}, "Si_O_Si_bridges": 44, "oxygens_on_one_Si": 8, "O_O_bonds": 0}, "structure_from_the_learned_potentials": {"cell_angstrom": [10.5, 10.5, 29.0], "elements": "O Si Si O O Si Si O O Si O O Si O O O O O Si O O O O O O O O O Si O O Si O O O Si Si O O O Si O O O Si O O Si O O Si Si Si O Si O O O O Si O O Si Si Si O Si Si O O O O O O Hf O Hf Hf O O O O Hf Hf O Hf O O O O O O Hf Hf O O Hf Hf O O Hf O O Hf Hf O O O O Hf Hf O O Hf O O Hf O O O O O Hf O O Hf O Hf O Hf O O O O Hf O O O Hf O O O O Hf Ho O O O Ho O O O O Gd O O O Ho Gd Gd O Gd Ho O", "tags": "01110100000101101000111101010101000000001111011110100011100101011101100111221122212122111222121122112212222111121121112212121211122222121122112111111111111111111111", "positions_angstrom": [[0.079, 10.281, 7.513], [8.49, 3.266, 11.649], [6.811, 7.475, 14.963], [1.265, 3.797, 9.694], [1.404, 2.57, 7.31], [6.715, 3.157, 9.034], [5.028, 10.358, 6.878], [2.867, 2.865, 5.199], [10.083, 4.404, 7.533], [9.795, 4.608, 5.922], [2.537, 8.238, 8.282], [8.036, 3.11, 10.059], [1.362, 2.436, 5.688], [10.426, 7.223, 12.223], [4.306, 8.466, 12.315], [9.0, 10.304, 5.354], [3.483, 4.24, 11.087], [5.268, 10.115, 8.457], [1.043, 3.939, 8.109], [8.203, 4.44, 5.57], [8.438, 9.284, 9.075], [6.984, 8.837, 15.863], [1.655, 1.626, 11.596], [0.432, 8.627, 10.005], [4.459, 1.349, 6.574], [8.704, 9.058, 11.577], [0.972, 0.906, 5.298], [5.305, 6.028, 11.771], [0.024, 10.211, 5.876], [0.27, 5.481, 14.179], [4.045, 9.175, 6.345], [5.349, 0.504, 9.832], [6.815, 3.069, 7.354], [0.403, 8.743, 5.355], [2.076, 5.134, 7.714], [9.358, 0.05, 8.566], [3.682, 5.298, 7.936], [0.218, 3.483, 5.161], [10.279, 6.094, 5.472], [7.656, 1.917, 5.235], [4.828, 5.107, 10.58], [0.478, 10.014, 12.067], [9.276, 4.699, 11.957], [7.409, 3.004, 12.806], [0.621, 7.326, 6.095], [3.837, 5.791, 9.463], [6.731, 0.084, 10.62], [5.643, 7.633, 12.091], [6.494, 8.007, 10.706], [2.228, 7.192, 5.884], [10.244, 8.643, 11.483], [4.264, 2.882, 6.045], [7.805, 0.562, 6.099], [8.265, 0.832, 7.644], [0.213, 1.03, 11.314], [5.647, 2.03, 9.384], [5.988, 4.508, 9.644], [6.435, 10.212, 6.095], [4.238, 3.925, 7.303], [10.451, 5.638, 12.648], [4.31, 6.599, 7.183], [1.459, 6.384, 9.926], [3.308, 7.849, 6.893], [2.028, 4.993, 10.515], [1.176, 7.656, 8.952], [10.043, 0.811, 9.839], [7.058, 3.302, 5.783], [7.548, 9.204, 10.453], [1.345, 4.984, 11.991], [5.545, 3.432, 5.166], [0.199, 7.421, 7.679], [9.62, 2.049, 12.05], [6.986, 7.566, 19.051], [4.519, 5.342, 18.051], [4.173, 3.685, 22.313], [0.292, 3.688, 23.788], [2.923, 10.414, 18.723], [0.688, 9.641, 16.004], [5.589, 5.44, 21.83], [3.059, 5.435, 22.025], [2.733, 0.184, 23.836], [6.438, 0.168, 18.914], [6.837, 1.934, 23.414], [3.087, 3.774, 18.616], [8.31, 5.435, 22.025], [6.838, 8.934, 23.414], [1.334, 2.562, 14.66], [9.844, 7.19, 20.086], [5.415, 6.762, 15.403], [7.982, 7.184, 23.837], [5.542, 3.688, 23.785], [5.586, 1.938, 21.828], [7.837, 3.466, 17.132], [1.588, 8.933, 23.415], [1.846, 0.422, 17.0], [9.531, 3.759, 20.236], [1.588, 5.434, 23.416], [4.175, 7.185, 22.315], [6.084, 3.986, 16.055], [8.998, 1.996, 18.048], [1.588, 1.934, 23.413], [0.292, 0.188, 23.787], [3.793, 1.798, 18.501], [9.425, 3.685, 22.313], [9.424, 7.187, 22.314], [0.291, 7.19, 23.79], [0.337, 1.939, 21.83], [10.059, 8.923, 17.611], [9.364, 0.115, 20.207], [5.686, 8.861, 19.668], [3.247, 7.067, 18.328], [3.06, 8.934, 22.025], [9.874, 0.136, 15.181], [4.423, 5.164, 15.889], [7.983, 0.184, 23.836], [1.136, 3.34, 18.851], [10.218, 1.94, 19.534], [4.404, 3.657, 20.212], [2.733, 7.182, 23.838], [3.059, 1.937, 22.024], [1.925, 8.529, 18.915], [8.31, 8.936, 22.025], [2.895, 1.364, 15.459], [2.734, 3.684, 23.839], [1.238, 0.417, 19.601], [9.424, 0.186, 22.312], [4.264, 0.034, 20.27], [5.45, 1.819, 19.712], [6.567, 3.076, 18.785], [4.173, 0.186, 22.312], [5.541, 0.189, 23.786], [0.339, 5.44, 21.831], [8.31, 1.936, 22.024], [5.541, 7.188, 23.789], [0.216, 5.322, 19.578], [0.338, 8.938, 21.829], [4.826, 1.111, 15.888], [2.2, 5.614, 19.331], [6.838, 5.434, 23.415], [5.588, 8.938, 21.831], [10.44, 5.874, 17.703], [2.932, 3.589, 16.605], [7.984, 3.684, 23.838], [0.069, 9.084, 19.62], [3.035, 10.228, 12.417], [2.704, 6.388, 16.498], [6.674, 7.717, 13.339], [3.781, 1.521, 13.54], [5.796, 2.624, 14.355], [7.84, 5.19, 18.137], [4.336, 8.927, 18.085], [4.463, 7.211, 20.117], [4.051, 0.406, 10.699], [6.159, 5.362, 19.535], [7.528, 1.825, 15.568], [8.113, 6.635, 15.4], [2.182, 10.079, 14.638], [2.539, 3.216, 12.94], [8.552, 7.113, 17.441], [6.628, 0.201, 16.704], [9.468, 3.708, 15.963], [9.478, 2.132, 14.536], [0.896, 4.739, 16.078], [4.12, 4.163, 14.164]]}, "structure_after_r2SCAN": {"cell_angstrom": [10.5, 10.5, 29.0], "elements": "O Si Si O O Si Si O O Si O O Si O O O O O Si O O O O O O O O O Si O O Si O O O Si Si O O O Si O O O Si O O Si O O Si Si Si O Si O O O O Si O O Si Si Si O Si Si O O O O O O Hf O Hf Hf O O O O Hf Hf O Hf O O O O O O Hf Hf O O Hf Hf O O Hf O O Hf Hf O O O O Hf Hf O O Hf O O Hf O O O O O Hf O O Hf O Hf O Hf O O O O Hf O O O Hf O O O O Hf Ho O O O Ho O O O O Gd O O O Ho Gd Gd O Gd Ho O", "tags": "01110100000101101000111101010101000000001111011110100011100101011101100111221122212122111222121122112212222111121121112212121211122222121122112111111111111111111111", "positions_angstrom": [[0.079, 10.281, 7.513], [8.428, 3.209, 11.609], [6.627, 7.266, 14.919], [1.15, 3.772, 9.697], [1.404, 2.57, 7.31], [6.693, 3.12, 9.032], [5.028, 10.358, 6.878], [2.867, 2.865, 5.199], [10.083, 4.404, 7.533], [9.795, 4.608, 5.922], [2.537, 8.238, 8.282], [8.04, 3.053, 10.006], [1.362, 2.436, 5.688], [10.38, 7.161, 12.238], [4.212, 8.394, 12.248], [9.0, 10.304, 5.354], [3.37, 4.271, 11.057], [5.268, 10.115, 8.457], [1.043, 3.939, 8.109], [8.203, 4.44, 5.57], [8.44, 9.266, 9.063], [6.903, 8.538, 15.928], [1.672, 1.538, 11.523], [0.426, 8.565, 10.029], [4.459, 1.349, 6.574], [8.655, 8.96, 11.56], [0.972, 0.906, 5.298], [5.266, 5.976, 11.783], [0.024, 10.211, 5.876], [0.053, 5.399, 14.217], [4.045, 9.175, 6.345], [5.346, 0.471, 9.85], [6.815, 3.069, 7.354], [0.403, 8.743, 5.355], [2.076, 5.134, 7.714], [9.358, 0.05, 8.566], [3.682, 5.298, 7.936], [0.218, 3.483, 5.161], [10.279, 6.094, 5.472], [7.656, 1.917, 5.235], [4.771, 5.085, 10.576], [0.396, 9.986, 12.062], [9.142, 4.677, 11.927], [7.339, 2.855, 12.731], [0.621, 7.326, 6.095], [3.943, 5.837, 9.417], [6.743, 0.048, 10.614], [5.569, 7.585, 12.055], [6.436, 7.974, 10.677], [2.228, 7.192, 5.884], [10.204, 8.585, 11.494], [4.264, 2.882, 6.045], [7.805, 0.562, 6.099], [8.265, 0.832, 7.644], [0.207, 0.994, 11.286], [5.636, 1.984, 9.371], [5.957, 4.418, 9.719], [6.435, 10.212, 6.095], [4.238, 3.925, 7.303], [10.307, 5.572, 12.679], [4.31, 6.599, 7.183], [1.496, 6.349, 9.942], [3.308, 7.849, 6.893], [1.881, 4.929, 10.586], [1.187, 7.624, 8.96], [10.047, 0.791, 9.82], [7.058, 3.302, 5.783], [7.519, 9.148, 10.425], [1.197, 4.88, 12.046], [5.545, 3.432, 5.166], [0.199, 7.421, 7.679], [9.63, 2.049, 11.986], [6.675, 7.2, 18.9], [4.255, 4.998, 17.95], [3.844, 3.286, 22.138], [-0.038, 3.289, 23.613], [2.632, 10.035, 18.602], [0.532, 9.426, 15.846], [5.259, 5.041, 21.655], [2.73, 5.036, 21.85], [2.404, -0.215, 23.661], [6.154, -0.202, 18.841], [6.507, 1.535, 23.239], [2.814, 3.414, 18.479], [7.981, 5.037, 21.85], [6.508, 8.535, 23.239], [1.219, 2.403, 14.565], [9.543, 6.81, 19.903], [5.192, 6.59, 15.293], [7.653, 6.785, 23.662], [5.213, 3.289, 23.61], [5.256, 1.539, 21.653], [7.642, 3.186, 17.035], [1.259, 8.534, 23.24], [1.652, 0.176, 16.893], [9.243, 3.33, 20.064], [1.258, 5.035, 23.241], [3.845, 6.786, 22.14], [5.944, 3.801, 15.97], [8.655, 1.528, 17.872], [1.258, 1.535, 23.238], [-0.038, -0.211, 23.612], [3.488, 1.428, 18.354], [9.095, 3.286, 22.138], [9.094, 6.788, 22.139], [-0.038, 6.791, 23.615], [0.008, 1.54, 21.655], [9.924, 8.622, 17.439], [9.071, -0.271, 20.034], [5.38, 8.494, 19.513], [2.946, 6.694, 18.265], [2.731, 8.535, 21.85], [9.676, -0.092, 15.085], [4.273, 4.957, 15.801], [7.654, -0.215, 23.661], [0.846, 2.944, 18.644], [9.929, 1.54, 19.359], [4.099, 3.262, 20.055], [2.403, 6.783, 23.663], [2.73, 1.538, 21.849], [1.663, 8.155, 18.872], [7.98, 8.537, 21.85], [2.836, 1.198, 15.5], [2.404, 3.285, 23.664], [0.94, 0.041, 19.454], [9.094, -0.213, 22.137], [3.965, -0.327, 20.111], [5.15, 1.45, 19.543], [6.275, 2.692, 18.584], [3.843, -0.213, 22.138], [5.212, -0.21, 23.611], [0.009, 5.041, 21.656], [7.98, 1.537, 21.849], [5.212, 6.789, 23.614], [-0.109, 4.93, 19.406], [0.008, 8.539, 21.654], [4.771, 0.89, 15.854], [1.891, 5.206, 19.193], [6.509, 5.035, 23.24], [5.259, 8.539, 21.656], [10.277, 5.593, 17.558], [2.811, 3.233, 16.463], [7.654, 3.285, 23.663], [-0.194, 8.71, 19.479], [2.982, 10.144, 12.422], [2.511, 6.047, 16.385], [6.558, 7.707, 13.334], [3.678, 1.389, 13.566], [5.683, 2.438, 14.275], [7.774, 4.822, 18.15], [4.007, 8.538, 17.98], [4.169, 6.826, 19.981], [4.081, 0.355, 10.76], [5.924, 5.002, 19.432], [7.39, 1.674, 15.4], [7.848, 6.284, 15.285], [2.052, 9.922, 14.557], [2.458, 3.072, 12.934], [8.346, 6.812, 17.333], [6.731, 0.012, 16.683], [9.339, 3.437, 15.965], [9.365, 1.943, 14.419], [0.74, 4.463, 15.992], [4.032, 4.018, 14.061]]}, "notes_on_the_results": {"known_limit": "Where our DFT code holds a lanthanide's 4f shell in the core, it uses pslibrary's PAW files with an added f projector. That projector was set by agreement with VASP, so a repeat in VASP isn't wholly independent. "}, "run_times": ["melt and quench of 2 cells with the learned potential PET-MAD, 64 runs (164 atoms): 2,110 to 5,670 s each on 4 vCPUs (AMD EPYC, Intel Xeon).", "r²SCAN relaxation in VASP, 128 runs (164 atoms): 1,532 to 10,243 s each on 16 vCPUs (AMD EPYC, Intel Xeon).", "HSE06 single point in VASP, 4 runs (164 atoms): 1,679 to 2,540 s each on 16 vCPUs (AMD EPYC, Intel Xeon)."]}